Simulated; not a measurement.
{"formula": "BaY2Mg9", "space_group": "R-3m", "property": "Bader charges", "method": {"name": "r²SCAN, with Bader's analysis of the density", "program": "our DFT code", "known_error": "In our tests on over 100 crystals, our DFT code's and VASP's mean charges of an element differed by 0.01 e in the median, and by about 0.3 e at most, in perchlorates, where our DFT code's match a calculation with all the electrons."}, "notes": ["Sites are numbered by element in the order of the structure's list, and are given only where an element's atoms differ by 0.05 e or more.", "A Bader charge is not an oxidation state: in a salt it's usually smaller, and in an alloy it also counts how the atoms share the space.", "Our own script averages the atoms' charges, and gives any maximum of the density on a bond between two like atoms of a non-metal or metalloid to those atoms.", "Electrons between the atoms, as in an electride, count as an atom's unless the density has a maximum there."], "caution": "The crystal's structure or ground state is in some doubt; see the notes after the results.", "structure": {"cell": {"a": 6.186, "c": 29.886}, "sites": [["Ba", "3a", 0, 0, 0], ["Y", "6c", 0, 0, 0.1483], ["Mg", "3b", 0, 0, 0.5], ["Mg", "6c", 0, 0, 0.3345], ["Mg", "18h", 0.1637, 0.8363, 0.2471]], "relaxed_in": "r²SCAN", "starting_structure": "a calculated one from the Alexandria database"}, "values": {"mean_charges_e": {"Ba": 1.02, "Y": 1.17, "Mg": -0.37}, "charges_of_unlike_sites_e": {"Mg1": 0.39, "Mg2": -0.94, "Mg3": -0.31}, "mean_basin_volumes_Å3": {"Ba": 31.9, "Y": 24.4, "Mg": 27.7}}, "ground_state": {"method": "r²SCAN", "program": "our DFT code", "energy_above_hull_meV_per_atom": 11, "magnetic_order": "ferromagnetic", "kind_of_order_is_decided_in_this_method": false}, "notes_on_the_results": {"notes": ["The remaining notes are on the crystal's structure and ground state.", "The magnetic order is undecided, since a rougher run with opposed spins, which are slight within the atomic spheres, ended near or below parallel spins and wasn't followed up. DFT often gives a metal weak moments that the real one lacks, so this one's may not be real."]}, "run_times": {"this_property": ["Our DFT code, r²SCAN single point with Bader charges (12 atoms, 256 k-points, spin-polarised): 32 s on 16 vCPUs (AMD EPYC)."]}}